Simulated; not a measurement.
{"formula": "BaZn2F6", "space_group": "P-31m", "property": "dielectric response", "method": {"name": "r²SCAN perturbation theory, at 0 K", "program": "dft", "known_error": "In our tests against measurements, in r²SCAN, electronic permittivities of main-group and closed-shell compounds were typically 4% too high (65 crystals), and static ones under 20 were 4% off (85, mostly measured at room temperature)."}, "notes": ["The indices and the reflectance, at normal incidence, hold well below the gap and above the vibrations, and the polarisability is by Clausius and Mossotti's relation. A single permittivity is a mean over directions, and the single index and the reflectance follow from the mean electronic permittivity. The principal indices are listed lowest first, and the birefringence is their spread.", "Tensors have x along a and y in the plane of a and b, and a Born tensor is that of the atom at its site's listed position, with a row for each direction of the field.", "The listed frequencies are harmonic, at Γ and transverse, with each degenerate set given once. Stability away from Γ wasn't calculated.", "The remaining notes are on the crystal's structure and ground state.", "The gap of a halide in r²SCAN is typically 25 to 35% too narrow, by our tests."], "values": {"static_permittivity": 8.85, "electronic_permittivity": 2.21, "ionic_permittivity": 6.64, "refractive_index": 1.49, "principal_refractive_indices": [1.483, 1.49, 1.49], "birefringence": 0.007, "reflectance_below_the_gap": 0.038, "electronic_polarisability_Å3_per_formula_unit": 9.56, "static_permittivity_tensor": [[8.08, 0, 0], [0, 8.08, 0], [0, 0, 10.4]], "electronic_permittivity_tensor": [[2.22, 0, 0], [0, 2.22, 0], [0, 0, 2.2]], "born_charges_e": [{"site": "Ba", "mean": 2.63, "tensor": [[2.5, 0, 0], [0, 2.5, 0], [0, 0, 2.9]]}, {"site": "Zn", "mean": 2.17, "tensor": [[2.28, 0, 0], [0, 2.28, 0], [0, 0, 1.96]]}, {"site": "F", "mean": -1.16, "tensor": [[-1.11, 0, -0.38], [0, -1.24, 0], [-0.39, 0, -1.14]]}], "infrared_active_frequencies_cm-1": [65, 96, 163, 203, 279, 318, 335], "permittivity_that_each_adds": [2.09, 1.99, 0.56, 0.08, 0.57, 0.79, 0.56], "other_optical_frequencies_cm-1": [110, 123, 172, 225, 245, 360, 402, 420, 442], "highest_polar_longitudinal_frequency_cm-1": 453}, "structure": {"cell": {"a": 5.37, "c": 5.565}, "sites": [["Ba", "1a", 0, 0, 0], ["Zn", "2d", "1/3", "2/3", 0.5], ["F", "6k", 0.3799, 0, 0.2948]], "relaxed_in": "r²SCAN", "starting_structure": "a calculated one from the Alexandria database"}, "ground_state": {"method": "r²SCAN", "program": "dft", "energy_above_hull_meV_per_atom": 24, "magnetic_order": "none"}, "notes_on_the_results": {"notes": ["Of the 6.64 that the ions add to the mean permittivity, 2.09 comes from the vibration at 65 cm⁻¹ (kinetic energy 62% F and 35% Ba), 1.99 from that at 96 cm⁻¹ (58% Ba, 29% F and 13% Zn) and 0.79 from that at 318 cm⁻¹ (79% F and 21% Zn). The polar vibrations' mean frequency, weighted by what each adds and taken over inverse squares, is 94 cm⁻¹.", "The lowest optical vibration's kinetic energy is 62% F and 35% Ba, and the highest one's 100% F.", "The structure's symmetry forbids piezoelectricity."]}, "run_times": {"this_property": ["r²SCAN DFPT Γ-point phonons, permittivity and Born charges with their ground state (9 atoms, 81 k-points, further k-points of its own for the field's response): 7 s on 16 vCPUs (AMD EPYC)."]}}